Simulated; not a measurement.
{"formula": "LuFe2Si2", "space_group": "I4/mmm", "property": "orbital make-up of the electronic states", "method": {"name": "r²SCAN, with Löwdin's projections of the states", "program": "our DFT code", "known_error": "In our tests on 61 crystals, our DFT code and VASP agreed within 0.05 eV on a centre and 1 point on a share nine times in ten, but another choice of orbitals often changes a share by 10 to 60% of itself, and typically moves a centre by 0.1 eV, or by 0.3 for an early metal's d and 0.7 for a metal's p."}, "notes": ["Our DFT code projects the states on free atoms' orbitals, made orthogonal by Löwdin's method, and our own script averages over energy, so counts and shares are approximate.", "A shell's centre is the mean energy of the middle 80% of its filled states, over all its element's atoms, and its marks are the means around their 10% and 90% points. Its count includes its share of the bonds, so a formally empty shell has one too.", "Energies are from the Fermi level, and states are counted down to −12 eV, or −17 for Lu 5d and Si 3p. A shell may have gaps between its marks, so its centre is a mean and needn't be a level. Weight in a distant band can pull a mark far out, and the centre too.", "Densities of states are of both spins, and are converged to about 5%, except beside narrow peaks and in dips. Those at the Fermi level are averaged over about 0.1 eV, so beside a steep edge they take in its tail.", "The rest of the states lies in shells that aren't named, such as most elements' outer s, or in no orbital, as between the atoms. Most metals' empty p shells aren't projected on, so their neighbours' counts and shares take in part of that weight.", "The d shell of Lu is wide enough to take in part of the neighbours' states, so its weight in the filled states and at the Fermi level can be too high.", "r²SCAN puts Lu's filled 4f levels too high, so their centre is too shallow.", "These states are calculated without spin–orbit coupling, which would split Lu 4f.", "The remaining notes are on the crystal's structure and ground state.", "r²SCAN can give a metal moments that are too large, or that the real one lacks, and can choose the wrong order."], "caution": "The crystal's structure or ground state is in some doubt; see the notes after the results.", "values": {"filled_shells": {"Lu 5d": {"electrons_per_atom": 2.4, "centre_eV": -3.23, "lower_mark_eV": -8.8, "upper_mark_eV": -0.6}, "Lu 4f": {"electrons_per_atom": 14.0, "centre_eV": -4.69, "lower_mark_eV": -4.8, "upper_mark_eV": -4.6}, "Fe 3d": {"electrons_per_atom": 6.8, "centre_eV": -2.84, "lower_mark_eV": -4.7, "upper_mark_eV": -0.9}, "Si 3p": {"electrons_per_atom": 3.2, "centre_eV": -3.74, "lower_mark_eV": -6.8, "upper_mark_eV": -1.2}}, "states_at_the_fermi_level_per_eV_per_atom": 0.3, "mean_states_per_eV_per_atom_in_ranges_from_the_fermi_level": {"−1.5 to 0 eV": 0.62, "−0.3 to 0 eV": 0.32, "0 to 0.3 eV": 0.36, "0 to 1.5 eV": 0.65}, "shares_at_the_fermi_level_percent": {"Fe 3d": 50, "Lu 5d": 23, "Si 3p": 18, "the rest": 9}, "states_at_the_fermi_level_per_eV_per_atom_of_its_element": {"Lu 5d": 0.34, "Lu 4f": 0.002, "Fe 3d": 0.37, "Si 3p": 0.13}}, "structure": {"cell": {"a": 3.788, "c": 10.427}, "sites": [["Lu", "2a", 0, 0, 0], ["Fe", "4d", 0, 0.5, 0.25], ["Si", "4e", 0, 0, 0.388]], "relaxed_in": "r²SCAN", "starting_structure": "a calculated one from the Materials Project"}, "ground_state": {"method": "r²SCAN", "program": "our DFT code", "energy_above_hull_meV_per_atom": 0, "magnetic_order": "ferromagnetic"}, "notes_on_the_results": {"notes": ["Within 1.5 eV of the Fermi level the density of states, per eV and atom and averaged over about 0.1 eV, is highest (1.32) at +0.95 eV. It stays above half of that from +0.68 to +1.18 eV. Within 1.5 eV of the Fermi level it is lowest (0.28) at −0.05 eV.", "The remaining notes are on the crystal's structure and ground state.", "Learned potentials relaxed some other structures of this formula and put them higher, and DFT didn't calculate them, so one may still be lower."]}, "run_times": {"this_property": ["Our DFT code, r²SCAN single point with density of states (5 atoms, 10×10×10 k-mesh, 18×18×18 k-mesh for the density of states, spin-polarised): 22 s on 16 vCPUs (AMD EPYC)."]}}